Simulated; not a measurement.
{"formula": "Y6SnAs3S2", "space_group": "C2/m", "property": "orbital make-up of the electronic states", "method": {"name": "r²SCAN, with Löwdin's projections of the states", "program": "our DFT code", "known_error": "In our tests on 61 crystals, our DFT code and VASP agreed within 0.05 eV on a centre and 1 point on a share nine times in ten, but another choice of orbitals often changes a share by 10 to 60% of itself, and typically moves a centre by 0.1 eV, or by 0.3 for an early metal's d and 0.7 for a metal's p."}, "notes": ["Our DFT code projects the states on free atoms' orbitals, made orthogonal by Löwdin's method, and our own script averages over energy, so counts and shares are approximate.", "A shell's centre is the mean energy of the middle 80% of its filled states, over all its element's atoms, and its marks are the means around their 10% and 90% points. Its count includes its share of the bonds, so a formally empty shell has one too.", "Energies are from the Fermi level, and states are counted down to −17 eV. A shell may have gaps between its marks, so its centre is a mean and needn't be a level. Weight in a distant band can pull a mark far out, and the centre too.", "Densities of states are of both spins, and are converged to about 5%, except beside narrow peaks and in dips. Those at the Fermi level are averaged over about 0.1 eV, so beside a steep edge they take in its tail.", "The rest of the states lies in shells that aren't named, such as most elements' outer s, or in no orbital, as between the atoms. Most metals' empty p shells aren't projected on, so their neighbours' counts and shares take in part of that weight.", "The d shell of Y is wide enough to take in part of the neighbours' states, so its weight in the filled states and at the Fermi level can be too high.", "These states are calculated without spin–orbit coupling, which would split Sn 5p."], "values": {"filled_shells": {"Y 4d": {"electrons_per_atom": 2.0, "centre_eV": null, "lower_mark_eV": null, "upper_mark_eV": -0.8}, "Sn 5s": {"electrons_per_atom": 1.3, "centre_eV": -7.41, "lower_mark_eV": -7.8, "upper_mark_eV": -5.6}, "Sn 5p": {"electrons_per_atom": 3.2, "centre_eV": -1.65, "lower_mark_eV": -3.7, "upper_mark_eV": -0.7}, "As 4s": {"electrons_per_atom": 1.5, "centre_eV": -11.14, "lower_mark_eV": -11.4, "upper_mark_eV": -10.6}, "As 4p": {"electrons_per_atom": 4.0, "centre_eV": -3.04, "lower_mark_eV": -4.2, "upper_mark_eV": -2.1}, "S 3p": {"electrons_per_atom": 4.8, "centre_eV": -4.88, "lower_mark_eV": -5.6, "upper_mark_eV": -3.6}}, "states_at_the_fermi_level_per_eV_per_atom": 0.23, "mean_states_per_eV_per_atom_in_ranges_from_the_fermi_level": {"−1.5 to 0 eV": 0.27, "−0.3 to 0 eV": 0.21, "0 to 0.3 eV": 0.25, "0 to 1.5 eV": 0.4}, "shares_at_the_fermi_level_percent": {"Y 4d": 72, "Sn 5p": 12, "As 4p": 8, "S 3p": 3, "the rest": 4}, "states_at_the_fermi_level_per_eV_per_atom_of_its_element": {"Y 4d": 0.33, "Sn 5s": 0.002, "Sn 5p": 0.33, "As 4s": 0.002, "As 4p": 0.076, "S 3p": 0.043}}, "structure": {"cell": {"a": 17.901, "b": 4.088, "c": 8.259, "beta": 103.24}, "sites": [["Y", "4i", 0.1669, 0, 0.5854], ["Y", "4i", 0.1708, 0, 0.0839], ["Y", "4i", 0.4986, 0, 0.738], ["Sn", "2a", 0, 0, 0], ["As", "2c", 0, 0, 0.5], ["As", "4i", 0.333, 0, 0.1701], ["S", "4i", 0.3296, 0, 0.6594]], "relaxed_in": "r²SCAN", "starting_structure": "a calculated one from the Alexandria database"}, "ground_state": {"method": "r²SCAN", "program": "our DFT code", "energy_above_hull_meV_per_atom": 44, "magnetic_order": "none"}, "notes_on_the_results": {"notes": ["Part of Y 4d lies far down, among the s bands, which pull its lower mark down to −9.1 eV, and can pull its centre too, which comes out at −3.30 eV, so neither is given as a value.", "Within 1.5 eV of the Fermi level the density of states, per eV and atom and averaged over about 0.1 eV, is highest (0.63) at the upper end of that range. Within 1.5 eV of the Fermi level it is lowest (0.14) at −0.65 eV."]}, "run_times": {"this_property": ["Our DFT code, r²SCAN single point with density of states (12 atoms, 405 k-points, 2,312-point k-mesh for the density of states): 96 s on 16 vCPUs (AMD EPYC)."]}}